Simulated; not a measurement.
{"formula": "Ba2LaSnS5", "space_group": "Cmc2_1", "property": "Bader charges", "method": {"name": "r²SCAN+rVV10, with Bader's analysis of the density", "program": "our DFT code", "known_error": "In our tests on over 100 crystals, our DFT code's and VASP's mean charges of an element differed by 0.01 e in the median, and by about 0.3 e at most, in perchlorates, where our DFT code's match a calculation with all the electrons."}, "notes": ["Sites are numbered by element in the order of the structure's list, and are given only where an element's atoms differ by 0.05 e or more.", "A Bader charge is not an oxidation state: in a salt it's usually smaller, and in an alloy it also counts how the atoms share the space.", "Our own script averages the atoms' charges, and gives any maximum of the density on a bond between two like atoms of a non-metal or metalloid to those atoms.", "Electrons between the atoms, as in an electride, count as an atom's unless the density has a maximum there.", "The values leave out spin–orbit coupling."], "values": {"mean_charges_e": {"Ba": 1.5, "La": 1.9, "Sn": 1.25, "S": -1.23}, "charges_of_unlike_sites_e": {"S1": -1.02, "S2": -1.35, "S3": -1.27, "S4": -1.35, "S5": -1.15}, "mean_basin_volumes_Å3": {"Ba": 26.9, "La": 21.6, "Sn": 19.8, "S": 31.5}}, "structure": {"cell": {"a": 4.508, "b": 17.993, "c": 12.454}, "sites": [["Ba", "4a", 0, 0.1125, 0], ["Ba", "4a", 0, 0.128, 0.3709], ["La", "4a", 0, 0.2121, 0.668], ["Sn", "4a", 0, 0.4561, 0.2331], ["S", "4a", 0, 0.0448, 0.6473], ["S", "4a", 0, 0.2898, 0.0215], ["S", "4a", 0, 0.3198, 0.3167], ["S", "4a", 0, 0.365, 0.6831], ["S", "4a", 0, 0.4952, 0.9155]], "relaxed_in": "r²SCAN+rVV10", "starting_structure": "a calculated one from the Alexandria database"}, "ground_state": {"method": "r²SCAN+rVV10", "program": "our DFT code", "energy_above_hull_meV_per_atom": 56, "magnetic_order": "none"}, "run_times": {"this_property": ["Our DFT code, r²SCAN+rVV10 single point with Bader charges (18 atoms, 180 k-points): 42 s on 16 vCPUs (AMD EPYC)."]}}